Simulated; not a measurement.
{"formula": "Ca2Fe2Co3C4", "space_group": "Fmmm", "property": "orbital make-up of the electronic states", "method": {"name": "r²SCAN, with Löwdin's projections of the states", "program": "our DFT code", "known_error": "In our tests on 61 crystals, our DFT code and VASP agreed within 0.05 eV on a centre and 1 point on a share nine times in ten, but another choice of orbitals often changes a share by 10 to 60% of itself, and typically moves a centre by 0.1 eV, or by 0.3 for an early metal's d and 0.7 for a metal's p."}, "notes": ["Our DFT code projects the states on free atoms' orbitals, made orthogonal by Löwdin's method, and our own script averages over energy, so counts and shares are approximate.", "A shell's centre is the mean energy of the middle 80% of its filled states, over all its element's atoms, and its marks are the means around their 10% and 90% points. Its count includes its share of the bonds, so a formally empty shell has one too.", "Energies are from the Fermi level, and states are counted down to −12 eV, or −17 for C 2p. A shell may have gaps between its marks, so its centre is a mean and needn't be a level. Weight in a distant band can pull a mark far out, and the centre too.", "Densities of states are of both spins, and are converged to about 5%, except beside narrow peaks and in dips. Those at the Fermi level are averaged over about 0.1 eV, so beside a steep edge they take in its tail.", "The rest of the states lies in shells that aren't named, such as most elements' outer s, or in no orbital, as between the atoms. Most metals' empty p shells aren't projected on, so their neighbours' counts and shares take in part of that weight.", "The empty d shell of Ca is projected on for the shares, and not for the counts.", "The d shell of Ca is wide enough to take in part of the neighbours' states, so its weight at the Fermi level can be too high.", "The remaining notes are on the crystal's structure and ground state.", "r²SCAN puts the magnetic metals Cr, Fe and Co too low in energy beside many of their compounds, so one that has been made can seem unstable, most of all where that element is among its competing phases.", "r²SCAN can give a metal moments that are too large, or that the real one lacks, and can choose the wrong order."], "structure": {"cell": {"a": 4.913, "b": 9.464, "c": 9.987}, "sites": [["Ca", "8i", 0, 0, 0.35], ["Fe", "8f", 0.25, 0.25, 0.25], ["Co", "4a", 0, 0, 0], ["Co", "8e", 0.25, 0.25, 0], ["C", "16m", 0, 0.1605, 0.1321]], "relaxed_in": "r²SCAN", "starting_structure": "a calculated one, made by putting other elements into a structure from the Materials Project or the Crystallography Open Database and relaxing it with the learned potential PET-OMat"}, "values": {"filled_shells": {"Fe 3d": {"electrons_per_atom": 6.8, "centre_eV": -2.76, "lower_mark_eV": -5.7, "upper_mark_eV": -0.9}, "Co 3d": {"electrons_per_atom": 7.8, "centre_eV": -2.29, "lower_mark_eV": -5.1, "upper_mark_eV": -0.9}, "C 2p": {"electrons_per_atom": 3.5, "centre_eV": -5.04, "lower_mark_eV": -6.8, "upper_mark_eV": -2.8}}, "states_at_the_fermi_level_per_eV_per_atom": 0.16, "mean_states_per_eV_per_atom_in_ranges_from_the_fermi_level": {"−1.5 to 0 eV": 0.77, "−0.3 to 0 eV": 0.17, "0 to 0.3 eV": 0.21, "0 to 1.5 eV": 0.6}, "shares_at_the_fermi_level_percent": {"Fe 3d": 34, "Co 3d": 31, "C 2p": 14, "Ca 3d": 12, "the rest": 8}, "states_at_the_fermi_level_per_eV_per_atom_of_its_element": {"Ca 3d": 0.11, "Fe 3d": 0.3, "Co 3d": 0.18, "C 2p": 0.063}}, "ground_state": {"method": "r²SCAN", "program": "our DFT code", "energy_above_hull_meV_per_atom": 214, "magnetic_order": "ferrimagnetic"}, "notes_on_the_results": {"notes": ["Within 1.5 eV of the Fermi level the density of states, per eV and atom and averaged over about 0.1 eV, is highest (1.51) at the lower end of that range. Within 1.5 eV of the Fermi level it is lowest (0.16) at −0.05 eV."]}, "run_times": {"this_property": ["Our DFT code, r²SCAN single point with density of states, 2 runs (11 atoms, 9×9×9 k-mesh, 17×17×17 k-mesh for the density of states, spin-polarised): 84 to 91 s each on 16 vCPUs (AMD EPYC).", "Of these, the runs added for the analysis of the shells (methods run: r²SCAN) used 24 vCPU-minutes.", "Of these, the runs added for the analysis of the Fermi level (methods run: r²SCAN) used 22 vCPU-minutes.", "A calculation may also rest on runs that weren't added for it."]}}